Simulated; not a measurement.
{"material": "amorphous SiO₂/largely crystalline HfO₂ with an oxide layer of 75% Gd and 25% Ge", "family": "dipole layers between amorphous silica and largely crystalline hafnia", "design": {"dopant": "Ge", "codopant": "Gd", "share": 75}, "added_cations_1e14_per_cm2": {"Gd": 5.44, "Ge": 1.81}, "method": "Learned potentials made this structure. NEP89 quenched the two films, and PET-MAD relaxed them, and then, with every mass set to 25 u, melted the middle of the stack at 5000 K, held it at 3200 K for 4.5 ps, cooled it to 1400 K in 9 ps and then to 100 K, and relaxed it. r²SCAN in VASP at 420 eV (PAW, Γ point, dipole correction) then relaxed it for up to 12 steps, towards 0.12 eV/Å. Atoms tagged 0 stayed where the potentials put them, and those tagged 2 moved as one body. A threshold shift is the vacuum step of a blank, which is the same stack with a layer of HfO₂, less this stack's. The learned potential is poor for open 4f shells, so it melted Y in place of Gd, and only the DFT relaxation tells the two apart. There Gd is trivalent, with its 4f electrons held in the core, so their levels are left out of the gap. Our DFT code has no PAW file of Eu, Gd or Yb with 4f in the core, so VASP calculated these cells. The undoped ones are our DFT code's.", "check_against_measurements": "This method missed its check: for six elements, differences between mean shifts were 0.32 V off, where 0.25 was allowed and predicting no change gives 0.44. That supports a large change's direction, and not its size. The other quantities are unchecked. Measured with Gd alone, in other stacks: about −0.35 V from a cap of unknown dose, though +0.11 V without the gate's silicon overlayer (Caraveo-Frescas et al., Applied Physics Letters, 2012). No measured shift was compared for Ge.", "limits": "There is no silicon channel, gate metal or fixed charge, and the layer was put at the interface by hand. The potentials have no explicit long-range electrostatics. PET-MAD's energies favour large dipoles more than r²SCAN's do, so it probably exaggerates differences between layers. The slab's free faces can set its gap. The melt's height is fixed by an assumed volume for each oxide, which the added thickness mostly repeats.", "note": "This is one small glass. Its step scatters from glass to glass by 0.6 to 1.2 V, depending on the layer, so only the mean of many is a prediction. A state's shares are of its weight inside VASP's PAW spheres, and another division would give other shares.", "zero_of_the_shifts": "The blank only adds HfO₂ to HfO₂, which should shift nothing, yet its vacuum step lies 0.26 ± 0.05 V from that of the stack with no layer, for an unknown cause. So the zero of these shifts is unsure by about that much, and those from the blank were mostly more negative than the measured ones.", "threshold_shift_of_all_cells_V": {"mean": -0.382, "standard_error": 0.074, "cells": 127, "mean_from_the_stack_with_no_layer": -0.122}, "r2SCAN": {"vacuum_step_hafnia_less_silica_eV": -0.924, "slab_gap_eV": 4.27, "highest_filled_state_shares": {"O": 0.9, "Si": 0.0, "Hf": 0.05, "Gd": 0.04, "Ge": 0.0}, "lowest_empty_state_shares": {"O": 0.3, "Si": 0.01, "Hf": 0.39, "Gd": 0.12, "Ge": 0.18}, "threshold_shift_V": -1.079, "largest_force_left_eV_per_angstrom": 0.078, "dopants": {"Gd": {"effective_coordination_number": 5.32, "oxygen_bond_angstrom": 2.299, "share_of_its_oxygens_on_Si": 0.38, "share_of_its_oxygens_on_Hf": 0.5}, "Ge": {"effective_coordination_number": 4.79, "oxygen_bond_angstrom": 1.837, "share_of_its_oxygens_on_Si": 0.4, "share_of_its_oxygens_on_Hf": 0.3}}, "Si_O_Si_bridges": 43, "oxygens_on_one_Si": 10, "O_O_bonds": 0}, "structure_from_the_learned_potentials": {"cell_angstrom": [10.5, 10.5, 30.0], "elements": "O O Si O Si Si Si O O O O Si O O O O O O O Si O Si O Si O Si Si O O Si O Si O O O O O Si O O Si O Si Si O O Si O O O O Si Si O O O Si O Si O O O O O O O O Si O Si Si O Hf O O Hf O Hf O O Hf O Hf O O O O O Hf Hf O O Hf O O O O Hf O O Hf O O O O O O O Hf Hf O O O O Hf O Hf O Hf Hf O O Hf Hf Hf O O Hf O O Hf O Hf O O O O Hf O Hf O O O O O Gd Ge O O O O O Gd Ge Gd Gd Gd O O O O O O O Gd", "tags": "011100011011011010010101011011011011110001000101111110110001100010011101221111111222212112211211212112111122122121222221122211212222211122112121111111111111111111111", "positions_angstrom": [[1.367, 3.552, 9.316], [1.325, 5.521, 11.289], [6.759, 5.054, 9.864], [2.92, 8.209, 13.75], [2.68, 0.043, 7.521], [1.785, 3.06, 7.819], [7.221, 2.867, 6.204], [1.041, 4.392, 17.152], [9.08, 10.148, 11.026], [1.906, 1.447, 7.753], [7.216, 8.382, 11.418], [4.613, 4.29, 15.247], [5.672, 4.278, 8.908], [0.556, 9.436, 14.89], [5.197, 5.63, 15.911], [3.459, 10.0, 8.867], [0.793, 3.864, 14.57], [0.466, 3.497, 6.894], [2.461, 7.602, 8.846], [1.008, 2.617, 13.479], [6.526, 1.433, 5.803], [1.655, 4.703, 15.693], [8.234, 2.994, 7.557], [7.532, 9.865, 10.838], [9.153, 5.465, 6.827], [6.32, 7.127, 11.845], [5.578, 0.624, 12.852], [6.089, 9.77, 7.037], [6.592, 0.4, 11.602], [3.891, 8.666, 12.583], [8.081, 5.749, 9.145], [10.365, 9.17, 11.075], [0.733, 3.048, 11.929], [5.876, 3.805, 6.417], [9.871, 1.219, 18.741], [10.102, 7.58, 11.284], [5.852, 6.221, 10.62], [1.633, 3.955, 10.899], [10.291, 7.312, 8.14], [7.688, 7.738, 7.615], [4.943, 3.433, 7.728], [7.793, 4.019, 13.902], [8.811, 6.591, 7.948], [9.366, 3.856, 6.674], [3.839, 0.305, 6.373], [3.646, 8.32, 11.013], [5.399, 0.698, 6.77], [3.2, 3.634, 11.322], [9.518, 5.23, 12.286], [7.257, 6.327, 12.898], [10.278, 6.27, 19.099], [0.176, 6.338, 12.165], [7.99, 4.837, 12.574], [5.242, 8.067, 8.827], [7.337, 4.256, 11.172], [0.094, 1.355, 13.872], [3.756, 8.474, 9.398], [8.5, 3.417, 5.285], [6.584, 8.789, 8.205], [5.088, 2.144, 12.649], [0.538, 6.933, 13.621], [1.533, 9.385, 7.224], [3.312, 3.668, 7.518], [7.314, 9.8, 9.254], [4.237, 10.226, 12.647], [0.505, 9.265, 9.617], [5.182, 1.82, 7.96], [10.33, 10.232, 13.694], [6.233, 0.181, 14.265], [3.815, 3.108, 12.738], [1.046, 8.33, 8.403], [0.672, 9.793, 12.328], [8.442, 9.513, 23.181], [4.944, 0.449, 24.708], [6.595, 4.044, 19.082], [10.077, 2.721, 17.324], [1.608, 4.0, 20.999], [4.855, 5.002, 19.441], [8.406, 9.201, 20.997], [4.904, 9.225, 21.041], [10.13, 2.331, 20.692], [10.19, 5.381, 22.899], [1.438, 4.262, 23.185], [3.192, 0.125, 22.896], [3.19, 5.372, 22.89], [1.506, 9.095, 20.991], [10.192, 0.13, 22.888], [3.315, 3.59, 18.983], [1.458, 5.106, 19.272], [6.692, 6.848, 24.281], [1.44, 0.447, 24.709], [3.508, 8.861, 18.777], [4.901, 10.48, 19.19], [1.438, 2.889, 24.659], [1.257, 1.524, 16.912], [4.899, 3.945, 21.086], [4.937, 2.891, 24.663], [8.544, 5.172, 19.3], [3.19, 2.847, 22.703], [8.021, 9.654, 17.127], [6.708, 2.524, 20.54], [8.439, 5.701, 24.715], [8.418, 6.681, 20.765], [8.373, 1.316, 20.832], [1.624, 6.632, 20.635], [1.307, 1.402, 20.954], [10.191, 8.104, 22.702], [6.691, 8.102, 22.698], [6.732, 7.799, 20.619], [10.192, 6.851, 24.287], [4.941, 5.699, 24.704], [5.001, 6.653, 20.576], [10.192, 2.854, 22.701], [6.781, 1.166, 18.873], [3.192, 6.846, 24.278], [3.191, 8.098, 22.694], [10.193, 1.597, 24.283], [6.693, 0.13, 22.891], [6.692, 1.595, 24.286], [3.023, 2.34, 20.66], [5.725, 8.45, 16.37], [8.442, 0.447, 24.709], [1.441, 9.512, 23.18], [3.192, 1.596, 24.287], [10.303, 7.801, 20.551], [6.58, 9.081, 19.06], [8.441, 8.143, 24.654], [3.192, 7.942, 20.568], [4.94, 8.14, 24.652], [8.443, 2.889, 24.656], [4.941, 4.258, 23.184], [6.692, 5.377, 22.893], [8.442, 4.264, 23.186], [8.466, 2.28, 16.299], [8.802, 9.75, 13.739], [3.262, 6.1, 18.606], [1.444, 8.141, 24.653], [4.943, 9.512, 23.18], [4.939, 1.44, 20.66], [8.406, 10.349, 19.256], [1.443, 5.7, 24.71], [10.312, 3.681, 19.219], [6.686, 2.85, 22.705], [8.408, 3.911, 20.985], [7.905, 7.061, 15.951], [3.305, 2.157, 17.211], [1.504, 7.938, 14.809], [2.621, 2.324, 13.547], [4.362, 4.364, 13.637], [7.024, 6.668, 18.554], [2.077, 8.523, 16.48], [8.854, 4.544, 17.427], [1.364, 10.07, 18.09], [7.178, 8.033, 17.313], [3.841, 7.408, 16.885], [7.237, 8.499, 14.406], [6.732, 0.999, 16.315], [2.99, 0.921, 19.073], [3.116, 3.94, 15.83], [4.779, 0.606, 17.244], [5.523, 3.077, 15.854], [5.275, 7.795, 12.914], [2.096, 6.245, 15.509], [10.097, 9.067, 19.006], [7.432, 4.659, 15.907]]}, "structure_after_r2SCAN": {"cell_angstrom": [10.5, 10.5, 30.0], "elements": "O O Si O Si Si Si O O O O Si O O O O O O O Si O Si O Si O Si Si O O Si O Si O O O O O Si O O Si O Si Si O O Si O O O O Si Si O O O Si O Si O O O O O O O O Si O Si Si O Hf O O Hf O Hf O O Hf O Hf O O O O O Hf Hf O O Hf O O O O Hf O O Hf O O O O O O O Hf Hf O O O O Hf O Hf O Hf Hf O O Hf Hf Hf O O Hf O O Hf O Hf O O O O Hf O Hf O O O O O Gd Ge O O O O O Gd Ge Gd Gd Gd O O O O O O O Gd", "tags": "011100011011011010010101011011011011110001000101111110110001100010011101221111111222212112211211212112111122122121222221122211212222211122112121111111111111111111111", "positions_angstrom": [[1.367, 3.552, 9.316], [1.401, 5.452, 11.34], [6.777, 5.012, 9.839], [2.958, 7.964, 13.691], [2.68, 0.043, 7.521], [1.785, 3.06, 7.819], [7.221, 2.867, 6.204], [1.283, 4.087, 17.074], [9.104, 10.065, 11.058], [1.906, 1.447, 7.753], [7.336, 8.22, 11.361], [4.777, 3.987, 15.16], [5.672, 4.278, 8.908], [0.755, 9.326, 14.871], [5.374, 5.243, 15.959], [3.459, 10.0, 8.867], [0.871, 3.685, 14.527], [0.466, 3.497, 6.894], [2.461, 7.602, 8.846], [1.098, 2.481, 13.409], [6.526, 1.433, 5.803], [1.83, 4.455, 15.613], [8.234, 2.994, 7.557], [7.571, 9.743, 10.83], [9.153, 5.465, 6.827], [6.361, 7.025, 11.808], [5.584, 0.454, 12.834], [6.089, 9.77, 7.037], [6.528, 0.191, 11.548], [3.916, 8.552, 12.582], [8.081, 5.749, 9.145], [10.409, 9.111, 11.086], [0.79, 2.956, 11.882], [5.876, 3.805, 6.417], [10.036, 0.78, 18.437], [10.186, 7.515, 11.279], [5.847, 6.146, 10.592], [1.689, 3.901, 10.892], [10.291, 7.312, 8.14], [7.688, 7.738, 7.615], [4.943, 3.433, 7.728], [7.874, 3.78, 13.755], [8.811, 6.591, 7.948], [9.366, 3.856, 6.674], [3.839, 0.305, 6.373], [3.667, 8.295, 10.999], [5.399, 0.698, 6.77], [3.267, 3.558, 11.259], [9.538, 5.152, 12.194], [7.265, 6.159, 12.848], [10.541, 5.798, 18.935], [0.21, 6.251, 12.164], [8.032, 4.689, 12.489], [5.242, 8.067, 8.827], [7.368, 4.147, 11.083], [0.211, 1.228, 13.849], [3.756, 8.474, 9.398], [8.5, 3.417, 5.285], [6.584, 8.789, 8.205], [5.153, 1.986, 12.569], [0.487, 6.816, 13.655], [1.533, 9.385, 7.224], [3.312, 3.668, 7.518], [7.314, 9.8, 9.254], [4.186, 10.122, 12.736], [0.505, 9.265, 9.617], [5.182, 1.82, 7.96], [10.475, 10.11, 13.707], [6.324, -0.058, 14.163], [3.912, 2.988, 12.646], [1.046, 8.33, 8.403], [0.772, 9.705, 12.305], [8.709, 8.924, 22.901], [5.211, -0.141, 24.428], [6.871, 3.547, 18.798], [10.322, 2.387, 17.111], [1.864, 3.432, 20.762], [5.141, 4.522, 19.176], [8.629, 8.678, 20.754], [5.194, 8.675, 20.783], [10.364, 1.811, 20.422], [10.456, 4.792, 22.62], [1.705, 3.673, 22.905], [3.459, -0.464, 22.617], [3.457, 4.783, 22.61], [1.777, 8.569, 20.692], [10.459, -0.459, 22.609], [3.588, 3.159, 18.739], [1.713, 4.64, 19.12], [6.959, 6.259, 24.002], [1.707, -0.142, 24.43], [3.816, 8.406, 18.587], [5.156, 10.0, 18.954], [1.704, 2.3, 24.379], [1.49, 1.232, 16.747], [5.193, 3.429, 20.796], [5.204, 2.301, 24.383], [8.812, 4.698, 19.115], [3.457, 2.257, 22.423], [8.246, 9.227, 16.874], [6.961, 2.018, 20.279], [8.706, 5.112, 24.436], [8.659, 6.164, 20.548], [8.627, 0.789, 20.589], [1.856, 6.112, 20.498], [1.547, 0.861, 20.498], [10.458, 7.515, 22.422], [6.958, 7.513, 22.419], [6.984, 7.286, 20.369], [10.459, 6.262, 24.008], [5.208, 5.11, 24.424], [5.289, 6.116, 20.357], [10.459, 2.265, 22.422], [7.027, 0.685, 18.652], [3.459, 6.256, 23.998], [3.458, 7.509, 22.414], [10.46, 1.008, 24.003], [6.96, -0.46, 22.612], [6.959, 1.006, 24.007], [3.292, 1.847, 20.374], [5.935, 8.036, 16.178], [8.709, -0.142, 24.429], [1.708, 8.923, 22.901], [3.458, 1.006, 24.007], [10.562, 7.309, 20.316], [6.855, 8.585, 18.802], [8.708, 7.553, 24.375], [3.469, 7.363, 20.294], [5.207, 7.551, 24.372], [8.71, 2.3, 24.377], [5.208, 3.668, 22.904], [6.959, 4.788, 22.613], [8.708, 3.675, 22.907], [8.686, 2.037, 16.106], [8.949, 9.64, 13.757], [3.487, 5.727, 18.537], [1.71, 7.552, 24.374], [5.21, 8.922, 22.901], [5.199, 0.936, 20.43], [8.644, 9.858, 19.029], [1.71, 5.111, 24.431], [10.534, 3.228, 19.028], [6.953, 2.261, 22.426], [8.647, 3.37, 20.74], [8.126, 6.662, 15.774], [3.604, 1.718, 16.914], [1.57, 7.736, 14.796], [2.712, 2.204, 13.44], [4.521, 4.208, 13.561], [7.248, 6.17, 18.34], [2.154, 8.193, 16.46], [9.194, 4.224, 17.23], [1.522, 9.784, 18.037], [7.384, 7.601, 17.141], [4.009, 7.074, 16.733], [7.441, 8.227, 14.329], [7.03, 0.638, 16.166], [3.323, 0.491, 18.807], [3.266, 3.656, 15.691], [5.062, 0.119, 17.027], [5.621, 2.692, 15.681], [5.341, 7.733, 12.854], [2.239, 5.983, 15.366], [10.284, 8.606, 18.806], [7.632, 4.31, 15.834]]}, "run_times": ["melt and quench of 2 cells with the learned potential PET-MAD, 64 runs (165 atoms): 3,140 to 6,475 s each on 4 vCPUs (AMD EPYC, Intel Xeon).", "r²SCAN relaxation in VASP, 128 runs (165 atoms): 1,196 to 7,557 s each on 16 vCPUs (AMD EPYC, Intel Xeon).", "HSE06 single point in VASP, 4 runs (165 atoms): 1,632 to 2,377 s each on 16 vCPUs (AMD EPYC)."]}